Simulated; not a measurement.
{"formula": "BaCoRhAs2", "space_group": "I-4m2", "property": "electric field gradients and quadrupole couplings", "method": {"name": "r²SCAN", "program": "dft", "known_error": "In our tests on 74 crystals, none a known magnet or with a U, 83 quadrupole couplings lay typically 10% from the measured ones, but small ones can be far off, and in four salts with nearly degenerate d orbitals Fe's Mössbauer splittings were mostly 1.6 to 3 times too large."}, "notes": ["The gradients are for atoms at rest. Vzz is the tensor's principal value of largest size. A coupling is the size of eQVzz/h, for the isotope's tabulated quadrupole moment Q (Stone, IAEA, INDC(NDS)-0833, 2021).", "The gradients are those of the magnetic state, whose order, uneven filling of the orbitals or slight distortion can give a site a gradient or an asymmetry that the structure's symmetry forbids. Where it makes a site's atoms differ, the largest is given. An NQR line leaves out the hyperfine field of that order, which would split it.", "The remaining notes are on the crystal's structure and ground state.", "r²SCAN puts the magnetic metals Cr, Fe and Co too low in energy beside many of their compounds, so one that has been made can seem unstable, most of all where that element is among its competing phases.", "r²SCAN can give a metal moments that are too large, or that the real one lacks, and can choose the wrong order."], "caution": "Some of these results are doubtful; see the notes after them.", "structure": {"cell": {"a": 4.092, "c": 12.52}, "sites": [["Ba", "2a", 0, 0, 0], ["Co", "2c", 0, 0.5, 0.25], ["Rh", "2d", 0, 0.5, 0.75], ["As", "4e", 0, 0, 0.3497]], "relaxed_in": "r²SCAN", "starting_structure": "a calculated one from the Alexandria database"}, "values": {"sites": {"Ba": {"Vzz_1e21_V_per_m2": -7.14, "asymmetry": 0.0, "isotope": "137Ba", "quadrupole_coupling_size_MHz": 40.7, "highest_NQR_line_MHz": 20.4}, "Co": {"Vzz_1e21_V_per_m2": 0.67, "asymmetry": 0.16, "isotope": "59Co", "quadrupole_coupling_size_MHz": 6.83, "highest_NQR_line_MHz": 1.46}, "Rh": {"Vzz_1e21_V_per_m2": 1.33, "asymmetry": 0.02}, "As": {"Vzz_1e21_V_per_m2": 0.42, "asymmetry": 0.11, "Vzz_axis": "along c", "isotope": "75As", "quadrupole_coupling_size_MHz": 3.15, "highest_NQR_line_MHz": 1.58}}}, "ground_state": {"method": "r²SCAN", "program": "dft", "energy_above_hull_meV_per_atom": 4, "magnetic_order": "antiferromagnetic"}, "notes_on_the_results": {"notes": ["At As, a coarser mesh of k-points changes the gradient by 13%.", "By Löwdin's projections, As's p orbital along the axis of Vzz holds 1.23 electrons, and the two across it 1.24 each on average. These counts move charge from anions to cations, so they compare only between sites with like neighbours, and to about 0.03 electron. In our tests an imbalance of under 0.2 electron followed the gradient poorly.", "At Ba, Co and Rh, a coarser mesh of k-points may change the gradient by up to a quarter, or by 0.04 × 10²¹ V/m² where it is small."]}, "run_times": {"this_property": ["r²SCAN single point with electric field gradients, 2 runs (10 atoms, spin-polarised): 2.1 min (900 k-points) and 3.7 min (1,890 k-points) on 16 vCPUs (AMD EPYC).", "r²SCAN single point (10 atoms, 432 k-points, spin-polarised): 56 s on 16 vCPUs (AMD EPYC).", "Together these used 1.8 vCPU-hours."]}}